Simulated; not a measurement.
{"step": "Cu(cod)* + O* → Cu* + cyclo[CH(O)CH2CH2CHCHCH2CH2CH]*", "abbreviations": {"cod": "1,5-cyclooctadiene, C8H12"}, "face": "Cu(111)", "about": "Part of a network of reactions for the thermal atomic layer deposition of Cu on itself. The slab was cut from the crystal at rev-vdW-DF2's lattice (a = 3.608 Å), and is 6.2 Å thick, with its lowest 50% of atoms held. In rev-vdW-DF2's tests of this slab with Cl, CO and an adatom, a finer k-mesh than the energies' moved an energy of adsorption by up to 0.02 eV (1.4%), a wider cell (where the site was the same) by 0.03 eV (2.2%), and more held layers by 0.04 eV (3.0%), where the percentages are of those energies' mean size.", "method": "Plane-wave PAW DFT in our DFT code. rev-vdW-DF2 made the structures and vibrations, from starts that learned potentials proposed, and r²SCAN+rVV10, optB88-vdW and RPBE are single points on those structures. optB88-vdW is close kin to rev-vdW-DF2, so their agreement shows little, and RPBE has no dispersion, so it binds large fragments too weakly. A star marks what is adsorbed. Each fragment is alone in its cell on a clean face, where a film that grows is crowded and rough. Energies are electronic, with no zero-point energy unless they say so. The slab is Cu100, with its lowest 50 atoms held, in a cell of 1.41 nm² by 25 Å, with a dipole correction. Its k-mesh is 2×2 shifted for structures and 3×3 shifted for energies, which are extrapolated from a Gaussian smearing of 0.2 eV. Each energy had a search for lower electronic states. rev-vdW-DF2's also tested for a magnet, and the other methods have spin only where it found one. Wavenumbers are with the slab held still, so by the reduced mass the stretch of a bond to one of its atoms is too low, by up to about half where that atom is much the lighter. Reactants and products are each at their lowest found, and apart, from runs that aren't among those timed here. Atoms count as bonded within 1.22 times the sum of their covalent radii plus 0.1 Å, and hollows of different stacking aren't told apart.", "search": "The learned potential PET-MAD began 32 scans, and refined the lowest, which it also tried at 24 other places. Another learned potential climbed from 32 copies of the lowest tops. DFT tried 2 of the lowest paths, and a lower one may exist. Moves between sites and conformers are taken to be faster than the step. One calculator jumped between all these structures, which is the likely cause of any warning on its trajectory's energy.", "known_errors": ["Against 15 barriers of small molecules on Ru, Rh, Ir and NiAl, derived from measurements (three are those of functionals that match molecular beams, one of them RPBE), the mean absolute error was 0.41 eV (46% of the mean size) in rev-vdW-DF2, 0.50 (55%) in r²SCAN+rVV10, 0.35 (39%) in optB88-vdW and 0.16 (18%) in RPBE. On average rev-vdW-DF2 put the 7 from the gas 0.56 eV (77%) too low, the 5 splittings on the surface 0.29 eV (31%) too low and the 3 recombinations 0.28 eV (22%) too high. In rev-vdW-DF2, 29 differences between them of over 0.2 eV (0.87 on average) were 58% off, and 86% had the right sign. So rev-vdW-DF2 missed our pass mark (0.2 eV and 25%, with differences under 50% off and 85% right in sign). RPBE met it. Trends between faces are barely tested. No measured case had a halogen, a precursor or a large ligand, or was on Mo or a silicide.", "In all 26 whole reactions that were checked against tabulated enthalpies (of metal halides, carbonyls and RuO₄), all four methods put the way from the gaseous precursor to the film too far uphill, by a mean 1.6 to 1.9 eV a molecule (47% to 57% of the mean size). Their spread doesn't show this error, and how it's shared among the steps is unknown.", "A random 162 steps were searched again on PET-MAD alone, about three times as hard and from another seed. In rev-vdW-DF2 its top was over 0.1 eV lower (about 14% of a typical barrier) in 24, and that much higher in 11. Only 10 of the lower ones were converged saddles that lead to the products, and those were at most 0.5 eV lower.", "As a test of the program alone, VASP made r²SCAN+rVV10 single points on the same structures for 1099 steps of smaller fragments without spin. Its barriers differed from our DFT code's by a mean 0.004 eV (0.6% of their mean size), and by at most 0.03."], "outcome": "The top is a saddle that was converged on DFT's forces, with a negative curvature along its mode. DFT relaxations from its two sides gave the structures before and after it. Those could stop at 0.05 eV/Å, so either may be a shelf and no true minimum. It's the highest point of a path of several stages, not all of which DFT followed.", "top_above_the_reactants_eV": {"rev-vdW-DF2": 1.26, "r²SCAN+rVV10": 1.34, "optB88-vdW": 1.25, "RPBE": 1.65, "range": "0.40 eV, 29% of their mean size (0.09 eV without RPBE)"}, "reaction_energy_eV": {"rev-vdW-DF2": 0.87, "r²SCAN+rVV10": 1.03, "optB88-vdW": 0.86, "RPBE": 0.95, "range": "0.17 eV, 18% of their mean size (0.17 eV without RPBE)", "signs": "agree"}, "rates": {"about": "By transition-state theory, at kT/h over the highest in free energy of the top and the two sides, with no tunnelling, diffusion or count of equivalent paths. Where two fragments meet, a constant is per site, and is to be multiplied by both coverages. The adsorbate's atoms vibrate harmonically on a rigid slab, with imaginary modes and those under 50 cm⁻¹ raised to that, which understates the entropy of what is loosely bound.", "°C": [200, 300, 400], "forward": {"rev-vdW-DF2_zero_point_change_to_the_top_eV": -0.02, "rev-vdW-DF2_prefactor_over_the_top_at_300_°C_per_s": "5.6e+11", "log10_rate_constant_per_s": {"rev-vdW-DF2": [-1.4, 0.9, 2.5], "r²SCAN+rVV10": [-2.2, 0.2, 1.9], "optB88-vdW": [-1.3, 1.0, 2.5], "RPBE": [-5.5, -2.5, -0.4], "range": [4.2, 3.5, 2.9], "range_without_RPBE": [0.9, 0.8, 0.6]}}, "backward": {"rev-vdW-DF2_zero_point_change_to_the_top_eV": -0.04, "rev-vdW-DF2_prefactor_over_the_top_at_300_°C_per_s": "1.9e+12", "log10_rate_constant_per_s": {"rev-vdW-DF2": [8.6, 9.2, 9.7], "r²SCAN+rVV10": [9.4, 9.9, 10.3], "optB88-vdW": [8.6, 9.2, 9.7], "RPBE": [5.2, 6.4, 7.3], "range": [4.2, 3.5, 3.0], "range_without_RPBE": [0.8, 0.7, 0.6]}}}, "in_rev-vdW-DF2": {"apart": {"Cu(cod)*": "Cu to 3 Cu", "O*": "O to 3 Cu", "Cu*": "Cu to 3 Cu", "cyclo[CH(O)CH2CH2CHCHCH2CH2CH]*": "O to 3 Cu; C to 1 Cu"}, "along_the_path": {"before": {"eV_against_the_top_on_the_structures_mesh": -0.65, "parting_Cu1–C2_Å": 2.12, "forming_C14–O22_Å": 1.43, "bonded": "Cu to 3 Cu; C to 1 Cu; O to 1 Cu"}, "top": {"eV_against_the_top_on_the_structures_mesh": 0.0, "parting_Cu1–C2_Å": 2.6, "forming_C14–O22_Å": 1.43, "bonded": "Cu to 3 Cu; C to 1 Cu; O to 1 Cu"}, "after": {"eV_against_the_top_on_the_structures_mesh": -0.18, "parting_Cu1–C2_Å": 3.97, "forming_C14–O22_Å": 1.42, "bonded": "Cu to 3 Cu; C to 1 Cu; O to 1 Cu"}}, "at_the_top": {"bonds_to_the_slab_Å": {"Cu1–Cu(s)": [2.33, 2.37, 2.59], "C12–Cu(s)": [2.07], "O22–Cu(s)": [2.01]}, "own_bonds_Å": {"C2–C4": 1.35, "C4–C6": 1.5, "C6–C9": 1.56, "C9–C12": 1.53, "C12–C14": 1.56, "C14–C16": 1.54, "C2–C19": 1.51, "C16–C19": 1.54, "Cu1–O22": 1.94, "C14–O22": 1.43}, "bader_charge_e": -0.4, "bader_charges_e": {"Cu1": 0.35, "C2": -0.08, "C4": -0.04, "C6": 0.04, "C9": 0.04, "C12": -0.18, "C14": 0.51, "C16": 0.04, "C19": 0.03, "O22": -1.04}, "work_function_eV": {"clean": 5.04, "with_it": 4.33}, "d_band_centre_of_the_bonded_atoms_when_clean_eV": -2.45, "largest_move_of_a_slab_atom_Å": 0.24, "wavenumbers_cm-1": "46i 41 58 74 79 113 136 154 180 186 220 269 292 314 365 424 447 475 567 617 677 696 725 791 808 834 848 887 934 965 968 979 1020 1028 1084 1096 1159 1188 1205 1220 1232 1247 1274 1286 1301 1314 1328 1331 1373 1408 1418 1432 1450 1616 2789 2825 2829 2854 2883 2894 2928 2941 2949 2969 2988 2995", "structure_Å": "Cu1 0.00 0.00 1.81; C2 -1.32 1.67 3.30; H3 -2.03 0.92 2.91; C4 -1.54 2.95 2.96; H5 -2.40 3.15 2.30; C6 -0.84 4.16 3.52; H7 -0.80 4.04 4.61; H8 -1.49 5.04 3.34; C9 0.59 4.50 3.01; H10 1.18 4.81 3.90; H11 0.53 5.42 2.39; C12 1.41 3.47 2.23; H13 2.38 3.99 2.08; C14 1.76 2.12 2.91; H15 2.85 2.21 3.13; C16 1.09 1.86 4.28; H17 1.77 1.21 4.85; H18 1.03 2.80 4.84; C19 -0.27 1.15 4.26; H20 -0.69 1.17 5.28; H21 -0.12 0.07 4.06; O22 1.66 0.96 2.09; Cu(s) -1.65 -1.04 0.11; Cu(s) 0.86 -1.15 -0.08; Cu(s) -0.49 1.21 -0.12; Cu(s) 0.85 3.38 0.24; Cu(s) 2.14 1.12 0.15"}}, "notes": ["Whatever has over nine atoms other than H is in a wider cell than the rest. Each energy is taken against its own cell's clean slab."], "run_times": ["a search for a fragment's poses with the learned potential PET-MAD (121 atoms): 1,002 s on 16 vCPUs (Intel Xeon).", "a search for a step's saddles with the learned potential PET-MAD (122 atoms): 3,378 s on 16 vCPUs (Intel Xeon).", "rev-vdW-DF2 search for a saddle and its ends in our DFT code, with the learned potential PET-MAD choosing the steps, 2 runs (122 atoms): 1,079 to 3,812 s each on 16 vCPUs (AMD EPYC, Intel Xeon).", "rev-vdW-DF2 relaxation of a slab in our DFT code (100 atoms): 52 s on 16 vCPUs (AMD EPYC).", "rev-vdW-DF2 single point on a slab in our DFT code, with a search for lower electronic states, 3 runs (100 to 122 atoms): 39 to 812 s each on 16 vCPUs (AMD EPYC, Intel Xeon).", "r²SCAN+rVV10 single point on a slab in our DFT code, with a search for lower electronic states, 2 runs (100 to 122 atoms): 264 to 463 s each on 16 vCPUs (AMD EPYC).", "optB88-vdW single point on a slab in our DFT code, with a search for lower electronic states, 2 runs (100 to 122 atoms): 194 to 220 s each on 16 vCPUs (Intel Xeon).", "RPBE single point on a slab in our DFT code, with a search for lower electronic states, 2 runs (100 to 122 atoms): 118 to 192 s each on 16 vCPUs (Intel Xeon).", "searches for saddles and their ends with a learned potential, and not DFT (122 atoms): 18 s on one shared H100.", "rev-vdW-DF2 force constants of an adsorbate by finite differences in our DFT code, 4 runs (122 atoms): 1,900 to 3,347 s each on 16 vCPUs (Intel Xeon)."]}